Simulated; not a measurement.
{"formula": "Zr6MnGe2", "space_group": "P-62m", "property": "surface energy and work function", "of": {"face": "(1 1 -2 0)", "terminations": ["2 Zr, with MnGe2 at 0.93 Å beneath it as cut", "Zr, with 2 Zr at 0.33 Å beneath it as cut"]}, "method": {"name": "r²SCAN on a slab", "program": "dft", "known_error": "In our r²SCAN tests on four faces of Fe and Ni, work functions were 0.25 to 1.0 eV too low, and Fe's mean surface energy matched measurement; other magnets' are untested."}, "notes": ["The slab was started in the crystal's magnetic order, and no other was tried at the face.", "The surface stress is rough: in our test on one face of a metal, it went from 0.8 to 1.9 N/m with the mesh and the thickness.", "The moments are sizes, for each element's outermost atoms, however deep those lie. Each is within a sphere whose radius is about 0.4 of its atom's shortest bond, so a change in that bond at the face changes the value by that alone.", "The cut breaks 20.6 Zr–Zr (3.16 to 3.27 Å), 16.5 Zr–Ge (2.86 to 2.94 Å) and 2.1 Zr–Mn (3.07 Å) bonds per nm², for the two new faces together.", "The slab's two sides differ, so its energy and stress are their means, and any pair of numbers is in the order of the terminations.", "The slab is bare and stoichiometric. A learned potential (PET-OMat) chose its cut and starting positions, from which r²SCAN relaxed it, with its middle held. A reconstruction may have been missed, and no other thickness was tried.", "The remaining notes are on the crystal's structure and ground state.", "r²SCAN can give a metal moments that are too large, or that the real one lacks, and can choose the wrong order."], "structure": {"cell": {"a": 7.475, "c": 3.752}, "sites": [["Zr", "3f", 0.4103, 0, 0], ["Zr", "3g", 0.7502, 0, 0.5], ["Mn", "1a", 0, 0, 0], ["Ge", "2d", "1/3", "2/3", 0.5]], "relaxed_in": "r²SCAN", "starting_structure": "a calculated one from the Open Quantum Materials Database", "slab": {"atoms": 27, "thickness_A": 11.2, "surface_cell": {"a": 3.75, "b": 12.95, "gamma": 90.0}}}, "values": {"mean_surface_energy_J_per_m2": 1.73, "work_function_eV": [3.39, 3.52], "mean_tensile_surface_stress_averaged_over_directions_N_per_m": 1.9, "outer_atoms_move_out_from_slab_middle_A": [{"Zr": -0.03}, {"Zr": 0.09}], "moment_within_spheres_of_topmost_atoms_μB": [{"Mn": 2.61}, {"Mn": 2.62}], "their_moment_within_spheres_in_the_crystal_μB": [{"Mn": 2.76}, {"Mn": 2.76}]}, "ground_state": {"method": "r²SCAN", "program": "dft", "energy_above_hull_meV_per_atom": 65, "magnetic_order": "ferromagnetic"}, "run_times": {"this_property": ["The learned potential PET-OMat, first guess at the structure, which DFT may not use (9 atoms): 12 s on 4 vCPUs (AMD EPYC).", "The learned potential PET-OMat, screening and relaxations of candidate slabs, 3 runs (at most 96 atoms): from 30 s (1 face) to 3.8 min (10 faces) on 16 vCPUs (AMD EPYC), summing to 5.0 min.", "r²SCAN relaxation in a fixed cell, 3 runs (spin-polarised, cell with vacuum): from 43 s (27 atoms, 25 k-points, 7 steps) to 3.3 min (18 atoms, 50 k-points, 6 steps) on 16 vCPUs, summing to 6.5 min.", "r²SCAN single point, 6 runs (spin-polarised): from 16 s (9 atoms, 1,152 k-points) to 3.6 min (27 atoms, 75 k-points, cell with vacuum) on 16 vCPUs, summing to 8.4 min.", "Together these used 5.3 vCPU-hours.", "These runs were for 3 cuts of its faces together."]}}